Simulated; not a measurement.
{"formula": "Pt2CrS6", "space_group": "C2/m", "property": "electric field gradients and quadrupole couplings", "method": {"name": "r²SCAN+rVV10", "program": "dft", "known_error": "In our tests on 74 crystals, none a known magnet or with a U, 83 quadrupole couplings lay typically 10% from the measured ones, but small ones can be far off, and in four salts with nearly degenerate d orbitals Fe's Mössbauer splittings were mostly 1.6 to 3 times too large."}, "notes": ["The gradients are for atoms at rest. Vzz is the tensor's principal value of largest size. A coupling is the size of eQVzz/h, for the isotope's tabulated quadrupole moment Q (Stone, IAEA, INDC(NDS)-0833, 2021). A site's number counts its element's sites in the structure's order.", "Spin–orbit coupling is left out, which can move the gradients at and beside Pt. In our tests it moved some heavy elements' by next to nothing, and Bi's in Bi₂Se₃ by over half.", "The gradients are those of the magnetic state, whose order, uneven filling of the orbitals or slight distortion can give a site a gradient or an asymmetry that the structure's symmetry forbids. Where it makes a site's atoms differ, the largest is given. An NQR line leaves out the hyperfine field of that order, which would split it.", "The remaining notes are on the crystal's structure and ground state.", "Without a U, r²SCAN+rVV10 can turn an insulating sulfide or selenide with moments into a metal, as r²SCAN did GaV₄S₈ in our tests, though most such metals had no gap in HSE06 either.", "r²SCAN+rVV10 can give a metal moments that are too large, or that the real one lacks, and can choose the wrong order."], "caution": "Some of these results are doubtful; see the notes after them.", "structure": {"cell": {"a": 10.895, "b": 3.519, "c": 9.815, "beta": 115.24}, "sites": [["Pt", "4i", 0.3364, 0, 0.6703], ["Cr", "2a", 0, 0, 0], ["S", "4i", 0.0006, 0, 0.2435], ["S", "4i", 0.3259, 0, 0.4222], ["S", "4i", 0.3371, 0, 0.9127]], "relaxed_in": "r²SCAN+rVV10", "starting_structure": "a calculated one from the Alexandria database"}, "values": {"sites": {"Pt": {"Vzz_1e21_V_per_m2": null}, "Cr": {"Vzz_1e21_V_per_m2": 1.5, "asymmetry": 0.09, "isotope": "53Cr", "quadrupole_coupling_size_MHz": 5.43, "highest_NQR_line_MHz": 2.72}, "S1": {"Vzz_1e21_V_per_m2": -11.5, "asymmetry": 0.15, "Vzz_axis": "towards a neighbouring Cr", "isotope": "33S", "quadrupole_coupling_size_MHz": 19.2, "highest_NQR_line_MHz": 9.65}, "S2": {"Vzz_1e21_V_per_m2": -4.29, "asymmetry": 0.06, "Vzz_axis": "at 61° to its shortest bond (to Pt)", "isotope": "33S", "quadrupole_coupling_size_MHz": 7.2, "highest_NQR_line_MHz": 3.6}, "S3": {"Vzz_1e21_V_per_m2": 8.65, "asymmetry": 0.29, "Vzz_axis": "towards a neighbouring Pt", "isotope": "33S", "quadrupole_coupling_size_MHz": 14.5, "highest_NQR_line_MHz": 7.36}}}, "ground_state": {"method": "r²SCAN+rVV10", "program": "dft", "energy_above_hull_meV_per_atom": 76, "magnetic_order": "ferromagnetic", "kind_of_order_is_decided_in_this_method": false}, "notes_on_the_results": {"notes": ["In 10²¹ V/m², Vzz comes out as +7.95 (asymmetry 0.40) at Pt. That isn't given as a value, since it's what is left of large parts that cancel, on which our codes have disagreed.", "By Löwdin's projections, S1's p orbital along the axis of Vzz holds 1.65 electrons, and the two across it 1.40 each on average; S2's p orbital along the axis of Vzz holds 1.53 electrons, and the two across it 1.42 each on average; S3's p orbital along the axis of Vzz holds 1.38 electrons, and the two across it 1.56 each on average. These counts move charge from anions to cations, so they compare only between sites with like neighbours, and to about 0.03 electron. In our tests such counts followed large changes of a gradient, but not always those of about 10%.", "At Cr, a coarser mesh of k-points may change the gradient by up to a quarter, or by 0.04 × 10²¹ V/m² where it is small.", "The remaining notes are on the crystal's structure and ground state.", "The magnetic order is undecided, since the lowest states are too close to rank with confidence."]}, "run_times": {"this_property": ["r²SCAN+rVV10 single point with electric field gradients, 2 runs (9 atoms, spin-polarised): 69 s (1,080 k-points) and 2.4 min (2,688 k-points) on 16 vCPUs (AMD EPYC).", "r²SCAN+rVV10 single point (9 atoms, 784 k-points, spin-polarised): 70 s on 16 vCPUs (AMD EPYC).", "Together these used 75 vCPU-minutes."]}}